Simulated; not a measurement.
{"property": "adsorption energy", "adsorbate": "InMe3", "adsorbate_name": "trimethylindium", "adsorbate_formula": "C3H9In", "surface": "a free monolayer of WS₂", "series": ["Adsorption of the compounds MMe3 on a free monolayer of WS₂, changing the central atom M", "Adsorption of InMe3 on layered materials, changing the material"], "definition": "The energy of the slab with one adsorbate, less those of the relaxed clean slab and the free adsorbate, so that a negative one means binding. It has no zero-point, thermal or spin–orbit term.", "method": "Plane-wave PAW DFT, with a dipole correction and Gaussian smearing of 0.01 eV, extrapolated to none. r²SCAN+rVV10 relaxed the slabs at a cutoff of 570 eV with a shifted 2×2 mesh. rev-vdW-DF2, RPBE-D3, HSE06-D3 and ωB97M-V are self-consistent single points on those structures, at 510 eV (570 for ωB97M-V). D3 is the dftd3 library's, with zero damping for RPBE and Becke–Johnson damping for HSE06. The free adsorbate is in a box, at Γ, relaxed from a conformer that the learned potential OrbMol chose. The DFT code's cutoffs are the middle of a smooth edge, and its single points have its search for lower electronic states. The slab's runs have no spin, and that with the adsorbate was tested for a magnetic state.", "slab": "The sheet has the bulk crystal's lattice, and one atom is held so that it can't drift. Its cell has 32 S and 16 W, and one adsorbate on one side, which is 0.72 per nm².", "search": "The learned potential PET-MAD with D3 and another learned potential proposed poses from 240 starts and 48 further moves. DFT took a few steps in 10 trials, and went on to relax 2. The search was for the whole molecule, and didn't look for its reactions, whose products may lie much lower. Starts were put in contact, so a barrier may lie between the gas and a structure here.", "known_errors": "Against 9 measured energies of hydrocarbons, N₂ and CO on graphite or graphene, r²SCAN+rVV10 passed our check. It missed them by 0.01 eV on average (3% of their mean), and changes between like cases by 0.02 eV (7%). The other methods' errors in the energies were 6% in rev-vdW-DF2 and 6% in RPBE-D3. None of those adsorbates had In, so this case counts as unchecked. In 76 adsorptions of molecules on silicon and, less often, its oxide and nitride, mostly weak ones, the mean differences from our values corrected to CCSD(T) were 8% (0.05 eV) for r²SCAN+rVV10, 10% for rev-vdW-DF2, 12% for ωB97M-V, 15% for RPBE-D3 and 17% for HSE06-D3. In 70 random cases, two searches that were at least as thorough as this one differed by over 0.05 eV in five (by up to 1.2 eV, or about 50%), and in a sixth only one of them found a minimum with the molecule whole. So a lower structure is missed in a few per cent or more. In 25 cases, 1.3 to 2 times the area moved the energy by 0.02 eV on average (1%), and 0.19 at most. In 27 cases on nine crystalline faces, a slab half as thick again moved it by 0.01 eV on average (1%) and 0.08 at most, but on rutile TiO₂(110) the thickness moved it by up to 0.3 eV (12%).", "adsorption_energy_eV": {"r²SCAN+rVV10": -0.56, "rev-vdW-DF2": -0.51, "RPBE-D3": -0.63, "HSE06-D3": -0.85, "ωB97M-V": -0.63}, "agreement": "The 5 functionals agree on the sign. They span 0.34 eV, or 61% of r²SCAN+rVV10's value.", "log10_of_the_desorption_rate_per_s": {"about": "Only an estimate, which takes the binding energy for the barrier. Its prefactor of 1e16 per second is assumed, and could be off by two or three powers of ten. Each 0.1 eV of error in the energy is about another, and r²SCAN+rVV10 mostly binds too strongly, so the true rate is probably higher, and may lie outside the range. A reaction may come first.", "150 °C": {"r²SCAN+rVV10": 9, "range_over_the_functionals": [6, 10]}, "300 °C": {"r²SCAN+rVV10": 11, "range_over_the_functionals": [9, 12]}}, "in_r²SCAN+rVV10": {"geometry": {"about": "A bond here is a distance within 0.4 Å of the sum of two covalent radii, or 0.3 Å with H, and a partial one within about 0.7 Å.", "binding": "Its In is near enough to the surface's S for a long or partial bond.", "bonds_to_the_surface": {"adsorbate In (which had bonds to 3 C) to surface S (which had bonds to 3 W)": {"ang": [3.08], "bond_index_ICOBI": [0.21]}}, "height_of_its_lowest_In_over_the_outermost_S_ang": 3.08, "angles_free_and_adsorbed_deg": {"at its bonded In": [[119.3, 120.0, 120.7], [119.1, 119.1, 119.3]]}, "largest_move_in_the_slab_but_for_H_ang": {"S": 0.02}, "shortest_distance_to_its_periodic_images_ang": 7.68}, "parts_of_the_energy_eV": {"straining_the_slab": 0.0, "straining_the_adsorbate": 0.04, "joining_the_two_in_those_shapes": -0.6}, "rVV10's_term_within_the_whole_eV": -0.37, "bader_charges_e": {"net_on_the_adsorbate's_atoms": -0.02, "at_its_closest_bonds_before_and_after": {"adsorbate In (which had bonds to 3 C)": [1.23, 1.23], "surface S (which had bonds to 3 W)": [-0.73, -0.79]}}, "dipole_of_the_free_adsorbate_debye": 0.01, "shift_of_the_vacuum_level_on_adsorption_eV": 0.14, "structure": {"about": "In Å, from the slab's nearest atom, with z along the outward normal.", "cell_ang": [[12.682, 0.0, 0.0], [-6.341, 10.983, 0.0], [0.0, 0.0, 24.0]], "adsorbate": ["In 1.59 2.75 3.08", "C 3.14 4.26 3.28", "H 4.00 4.05 2.64", "H 3.49 4.24 4.32", "H 2.77 5.26 3.07", "C -0.50 3.33 3.28", "H -0.75 4.17 2.64", "H -0.66 3.64 4.32", "H -1.18 2.50 3.07", "C 2.12 0.65 3.28", "H 1.52 0.01 2.64", "H 3.18 0.47 3.06", "H 1.93 0.35 4.31"], "nearest_atoms_of_the_slab": ["S 0.00 0.00 0.00", "S 4.76 2.74 0.00", "S 0.01 5.50 0.00", "S 1.59 2.75 0.00", "S 3.18 0.00 -0.01", "S 3.17 5.50 -0.01", "S -1.59 2.74 -0.01", "S -3.17 5.49 0.00", "S 1.59 -2.74 0.00", "S 6.34 5.49 0.00"]}}, "orbital_levels_from_the_vacuum_eV": {"about": "A thin slab's edges differ from a thick crystal's, and may be those of either face. An empty level within 1.2 eV of the vacuum is left out.", "r²SCAN+rVV10": {"clean_slab_over_the_whole_zone": {"highest_filled": -5.95, "lowest_empty": -3.98}, "free_adsorbate": {"highest_filled": -6.04, "lowest_empty": -1.29}, "clean_slab_on_the_mesh": {"highest_filled": -6.01, "lowest_empty": -3.9}, "with_the_adsorbate_on_the_mesh": {"highest_filled": -6.02, "lowest_empty": -4.04, "shares_of_those_on_the_adsorbate": [0.93, 0.0]}}, "HSE06": {"clean_slab_over_the_whole_zone": {"highest_filled": -6.12, "lowest_empty": -3.79}, "free_adsorbate": {"highest_filled": -6.61, "lowest_empty": -1.21}, "clean_slab_on_the_mesh": {"highest_filled": -6.19, "lowest_empty": -3.69}, "with_the_adsorbate_on_the_mesh": {"highest_filled": -6.35, "lowest_empty": -3.86, "shares_of_those_on_the_adsorbate": [0.03, 0.0]}}}, "runs_below": "They are those on the slab with its adsorbate, and any that ran out of memory. The references' had like inputs, and are left out with their warnings. The first steps were stopped after six on purpose, which the DFT code can call a failure.", "run_times": ["relaxations with a learned potential, and not DFT (61 atoms): 38 s on one shared H100.", "search for poses with the learned potential PET-MAD-S 1.6.0 and D3 (61 atoms): 415 s on 16 vCPUs (AMD EPYC).", "r²SCAN+rVV10 first steps from several poses in the DFT code, 3 runs (61 atoms): 193 to 430 s each on 8 vCPUs (AMD EPYC).", "r²SCAN+rVV10 single point, 2 runs (61 atoms): 286 to 288 s each on 8 vCPUs (AMD EPYC).", "rev-vdW-DF2 and RPBE single points (61 atoms): 66 s on 8 vCPUs (AMD EPYC).", "HSE06 single point (61 atoms): 18 s on one H200.", "ωB97M-V single point (61 atoms): 38 s on one H200."]}